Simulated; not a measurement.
{"formula": "Zr3GeO8", "space_group": "I-42m", "property": "a calculation that gave no result", "of": {"calculation": "a search for hops in a learned potential", "settings": {"ion": "Zr", "by": "interstitial"}}, "method": {"name": "a search for hops in a learned potential, for the crystal as relaxed in r²SCAN", "program": "UPET 0.3.1, and the DFT code"}, "notes": ["The remaining notes are on the crystal's structure and ground state.", "The gap in r²SCAN is typically 20 to 30% too narrow, by our tests."], "structure": {"cell": {"a": 5.015, "c": 10.493}, "sites": [["Zr", "2a", 0, 0, 0], ["Zr", "4d", 0, 0.5, 0.25], ["Ge", "2b", 0, 0, 0.5], ["O", "8i", 0.1961, 0.1961, 0.1598], ["O", "8i", 0.2132, 0.2132, 0.4113]], "relaxed_in": "r²SCAN", "starting_structure": "a measured one from the Crystallography Open Database"}, "ground_state": {"method": "r²SCAN", "program": "dft", "energy_above_hull_meV_per_atom": 2, "magnetic_order": "none"}, "notes_on_the_results": {"notes": ["No barrier is given for interstitial Zr, since the search in the learned potential failed to reach the saddle of a hop that may decide the barrier, and a second search, in PET-OMat, gave no sound path either. So DFT had no sound path to calculate. The search ran in the learned potential PET-MAD, in a supercell of 96 atoms that repeats every 10.0 Å, with the crystal's lattice held. The interstitial and its saddles were then relaxed again in a cell of 192 atoms (12.7 Å), whose energies are given. The potential has no notion of charge. The interstitial is at (0.00, 0.50, 0.00), with 8 O at 2.16 to 2.34 Å and 2 Ge at 2.77 Å. Energies are counted from the interstitial's lowest form. The lowest hops are one in which 2 atoms move together, by 2.62 and 2.62 Å, with its saddle at 1.22 eV (1.85 in the smaller cell); one in which 2 atoms move together, by 2.51 and 2.50 Å, at 2.15 eV (2.78 in the smaller cell). Of 7 candidate hops, 2 were followed to a saddle. As the potential relaxes them, without DFT, the hops that it followed to a saddle cross the crystal along c at 1.22 eV, which fails a check and may be far off. That figure doesn't count as a value. Halfway along, and roughly relaxed by the potential in the smaller cell, one hop whose saddle wasn't reached lies at 1.22 eV. The search broke down there, so that is no result. Its band had its highest image at 30.05 eV when given up, which is no result either. The search was then repeated with PET-OMat as the potential. As the potential relaxes them, without DFT, the hops that it followed to a saddle cross the crystal along a, or along a like direction in a separate row at 2.34 eV, which fails a check and may be far off. That figure doesn't count as a value. Halfway along, and roughly relaxed by the potential in the smaller cell, one hop whose saddle wasn't reached lies at 0.40 eV. The search broke down there, so that is no result. Its band had its highest image at 32.89 eV when given up, which is no result either. Every barrier, place, length and energy here, but the perfect crystal's, comes from structures that the learned potential relaxed and DFT didn't. Fixed settings of the search for hops, unless a run says otherwise: BFGS relaxes the defect's forms to 0.015 eV/Å or for 150 steps, whichever comes first. A band starts with 5 to 9 images between its ends, and has springs of 1 eV/Å² and the improved tangent. FIRE moves it to 0.3 eV/Å or for 25 steps, and then, with its top image climbing and looser limits for the others, to 0.04 eV/Å or for 80 steps. A band that passes a resting place is split there. A top image that hasn't settled is then moved on its own, by BFGS. A hop is given up if its ends relax to other places, if over 0.12 eV/Å is left on its top image, or if an atom jumps over 2.2 Å between images. In a larger cell BFGS relaxes each form and saddle to 0.01 eV/Å or for 110 steps, with a saddle kept from moving along its band. Any band still running 120 minutes into the search is stopped, and so is any relaxation at 180 minutes. Within one search, any second potential only recalculates the energies, with no atom moved, and its figures aren't given here."]}, "run_times": {"this_calculation": ["The learned potential PET-MAD, relaxations and nudged elastic bands for an interstitial's hops (97 atoms, at least 2 paths, minima and saddles relaxed again with 193 atoms): 80 min on 16 vCPUs (Intel Xeon).", "The learned potential PET-OMat, relaxations and nudged elastic bands for an interstitial's hops (97 atoms, at least 2 paths, minima and saddles relaxed again with 193 atoms): 72 min on 16 vCPUs (Intel Xeon).", "Together these used 41 vCPU-hours."]}}